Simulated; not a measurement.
{"formula": "CaOBr2", "space_group": "Cm", "property": "refractive index and optical absorption", "method": {"name": "r²SCAN by independent particles, moved to HSE06's gap, without excitons, local fields, phonons or spin–orbit coupling", "program": "dft", "known_error": "In our tests on 54 crystals with direct gaps over 1.2 eV, it missed the refractive index measured below the gap by 3% on average, while Abbe numbers were about a quarter too high, and absorption near the edge was often only half the measured."}, "notes": ["Local fields would lower the index and the absorption most for light polarised perpendicular to its layers. In our tests on four layered semiconductors, that index less the one within the layers was 0.2 to 0.6 too high, so a large birefringence may be half the real one, and a small one many times too small or of the wrong sign.", "The onsets share the error of HSE06's gap. In our tests on 150 semiconductors to which it gave 1 to 4 eV, HSE06 missed the measured gap by 0.3 eV on average, and was up to about 1 eV too narrow in ionic ones.", "Coordinates of k are in the reciprocal axes of the conventional cell.", "The remaining notes are on the crystal's structure and ground state.", "The gap of a halide in r²SCAN is typically 25 to 35% too narrow, by our tests."], "caution": "Some of these results are doubtful; see the notes after them.", "values": {"refractive_index_at_long_wavelengths": 1.9, "electronic_permittivity": 3.61, "refractive_index_at_589_nm": 1.96, "refractive_index_at_589_nm_by_polarisation": {"along b": 1.74, "at 20° from a": 1.76, "at 42° from c": 2.31}, "birefringence_at_long_wavelengths": 0.495, "birefringence_at_589_nm": 0.573, "abbe_number": 21, "onset_of_direct_absorption_at_1_per_μm_eV": 4.01, "onset_above_band_gap_eV": 0.55, "onset_of_direct_absorption_at_10_per_μm_eV": 4.5, "direct_absorption_at_589_nm_per_μm": 0, "efficiency_of_an_ideal_solar_cell_0.5_μm_thick_by_direct_absorption_percent": 0.0}, "structure": {"cell": {"a": 6.794, "b": 4.005, "c": 7.706, "beta": 112.81}, "sites": [["Ca", "2a", 0, 0, 0], ["O", "2a", 0.299, 0, 0.9071], ["Br", "2a", 0.1039, 0, 0.6545], ["Br", "2a", 0.7747, 0, 0.2597]], "relaxed_in": "r²SCAN", "starting_structure": "a calculated one from the Open Quantum Materials Database"}, "ground_state": {"method": "r²SCAN", "program": "dft", "energy_above_hull_meV_per_atom": 37, "magnetic_order": "none"}, "notes_on_the_results": {"notes": ["Every transition is moved up by 1.06 eV, which makes the least direct gap 3.81 eV, as in HSE06. The band gap in HSE06 is 3.46 eV, and without phonons nothing is absorbed between the two.", "The transition across r²SCAN's least direct gap, at the zone-boundary point k = (0, 0, 0.5), is forbidden or nearly so: its Kane energy 2|p|²/m is under 0.01 eV. The first transition at that point whose mean Kane energy is 1 eV or more lies 1.08 eV higher.", "Some polarisation reaches 1 per μm at 3.99 eV, and at 4.26 eV all of them do, a spread of 0.27 eV. The first polarisation lies at 44° from a and the last at 23° from c, 88° apart.", "Up to 11 eV, the mean ε₂, smoothed by 0.1 eV, has peaks of 5.9 at 5.6 eV, 2.5 at 7.7 eV, 6.9 at 9.3 eV and 4.7 at 10.1 eV.", "Spin–orbit coupling, which is left out, narrows the band gap by 0.06 eV, and may move the onsets by as much."]}, "run_times": {"this_property": ["HSE06 single point with band energies (4 atoms, 108 k-points, bands at 3 k-points): 7 s on 16 vCPUs (AMD EPYC).", "r²SCAN single point with independent-particle optics (4 atoms, 192 k-points, 48-point k-mesh for the optics, 39 bands, k·p interpolation between the k-points): 20 s on 4 vCPUs (Intel Xeon).", "r²SCAN single point with independent-particle optics (4 atoms, 192 k-points, 1 k-point for the optics, 14 empty bands): 10 s on 4 vCPUs (Intel Xeon).", "Together these used 3.9 vCPU-minutes."]}}